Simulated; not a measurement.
{"formula": "Hf2RhAl3", "space_group": "P6_3/mmc", "property": "plasma frequency and Fermi velocity", "method": {"name": "r²SCAN", "program": "The DFT code and BoltzTraP2 26.3.1", "known_error": "In our tests on 28 metals, its plasma frequencies missed the measured ones by 13% in the median and were mostly too high, most of all in the magnets Fe and FeSn, at 1.7 and 2.6 times the measured."}, "notes": ["BoltzTraP2 interpolated the bands from 216 irreducible k-points. The sums over the Fermi surface are at 300 K, without spin–orbit coupling. The plasma frequency is Drude's, unscreened. All electrons are taken to have one mean free path λ, which isn't calculated. Correlations that make electrons heavier are left out.", "These are the figures of the magnetic order that is given, and can change much with that order.", "The remaining notes are on the crystal's structure and ground state.", "r²SCAN can give a metal moments that are too large, or that the real one lacks, and can choose the wrong order."], "caution": "The crystal's structure or ground state is in some doubt; see the notes after the results.", "structure": {"cell": {"a": 5.262, "c": 8.337}, "sites": [["Hf", "4f", "1/3", "2/3", 0.0622], ["Rh", "2a", 0, 0, 0], ["Al", "6h", 0.8321, 0.6642, 0.25]], "relaxed_in": "r²SCAN", "starting_structure": "a calculated one from the Alexandria database"}, "values": {"plasma_frequency_eV": 3.24, "rms_fermi_velocity_1e5_m_per_s": 3.28, "resistivity_times_mean_free_path_1e-16_ohm_m2": 17.7, "lowest_plasma_frequency_eV": 2.4, "highest_plasma_frequency_eV": 4.46, "resistivity_times_mean_free_path_along_best_axis_1e-16_ohm_m2": 10.4, "resistivity_times_mean_free_path_along_worst_axis_1e-16_ohm_m2": 27.4, "spin_polarisation_of_current_percent": -3}, "ground_state": {"method": "r²SCAN", "program": "dft", "energy_above_hull_meV_per_atom": 0, "magnetic_order": "ferromagnetic"}, "notes_on_the_results": {"notes": ["The plasma frequency is 2.40 eV in the ab plane and 4.46 along c, with a root mean square of 3.24.", "The resistivity times λ is 27.4 × 10⁻¹⁶ Ω m² in the ab plane and 10.4 along c, with a harmonic mean of 17.7.", "The mean plasma frequency is 2.25 eV for the majority spin and 2.33 eV for the minority spin, which add in squares. In these sums the two spins have 0.32 and 0.30 states per eV and atom, with root-mean-square velocities of 3.16 and 3.41 × 10⁵ m/s. With one relaxation time, the current's spin polarisation is 3%, in favour of the minority spin.", "The remaining notes are on the crystal's structure and ground state.", "Learned potentials relaxed some other structures of this formula and put them higher, and DFT didn't calculate them, so one may still be lower."]}, "run_times": {"this_property": ["r²SCAN single point with band energies, 5 runs (12 atoms, 600 k-points, spin-polarised): from 13 s (bands at 105 k-points) to 44 s (bands at 320 k-points) on 16 vCPUs, summing to 2.5 min.", "BoltzTraP2, band interpolation and Boltzmann transport, 3 runs (12 atoms): from 6 s (12 bands, 48 irreducible k-points) to 7 s (14 bands, 216 irreducible k-points) on 4 vCPUs (AMD EPYC), summing to 20 s.", "Together these used 41 vCPU-minutes."]}}